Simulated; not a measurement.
{"material": "amorphous B₂O₃ on InP", "family": "amorphous insulators on silicon, germanium and other cubic channels", "design": {"channel": "InP", "host": "B", "guest": null, "share": 0.3, "nitrogen": 0}, "what": "one periodic stack of amorphous B₂O₃ and InP(001), with two interfaces", "formula": "In48B72O120P40", "method": "A stack is periodic, with two abrupt interfaces on InP(001), and has no native oxide, interlayer, hydrogen or fixed charge. Both of the channel's faces end in In. The insulator has just enough extra anions to take the electrons of the faces' cut bonds. The insulator was melted and quenched between the faces by the learned potential PET-MAD, with every mass set to 25 u, under restraints that keep the channel whole, its back bonds free of anions, the anions apart and the film unpolarised. Then r²SCAN relaxed it for up to about eight steps at one k-point, with the channel's inner planes held, and lined up the two sides by the potentials at their atoms. The insulator's edges are medians over 6 cells of the glass alone, which PET-MAD quenched and r²SCAN relaxed. They are from PBE0 with 1/ε∞ of exact exchange, in one snapshot of PET-MAD's zero-point and 300 K vibrations. The channel's edges are HSE06's at r²SCAN's lattice, with the valence edge raised as spin–orbit coupling raises r²SCAN's. The code is our DFT code, but for the channel's lattice and spin–orbit shift and the glass's ε∞, which are VASP's.", "check_against_measurements": {"summary": "This method failed its check, against internal photoemission from one group on 12 channels and photoemission from seven groups on silicon. Between channels, a change in the insulator's conduction edge over the channel's valence edge was 0.68 eV off (root mean square), where 0.5 was allowed and predicting no change gives 0.70. A change of insulator was 0.69 eV off for electrons, against 0.64, and 0.87 for holes, against 0.92. Without silica, both were about twice as far off as predicting no change. Against internal photoemission, the conduction edges of insulators other than silica lay 0.5 eV too low on silicon, on average, and 0.5 eV too high on germanium. Barriers for holes were 0.7 eV too high on average, and Al₂O₃'s and HfO₂'s on silicon 0.9 to 2.3 eV too high. Nine of the alloy channels weren't compared, SiGe among them. The channel's gap, which the barrier for electrons subtracts, is unchecked, as are the density, the permittivity and the bonds.", "properties": {}}, "caveats": ["The potential feels no long-range field, and it sets where the ions near the interface end up, and so the interface's dipole. Melting eight pairs again in r²SCAN moved their mean barriers by up to 0.7 eV, and the standard errors leave that out.", "A stack has a gap if r²SCAN gives it over 0.3 eV at its one k-point. The others are averaged in, and the mean is unsound if they are the majority.", "By our own rule, a cell is partly crystallised if its cations' strongest Bragg peak is over half a perfect crystal's. Glassy ones have 0.15 to 0.4 of it, and some lie between.", "The hybrid's gaps of these glasses can miss those of real films by about 2 eV either way. Silica's is 9.9 eV against a measured 8.9 (Afanas'ev and Stesmans, 2000)."], "this_stack": {"electron_barrier_ev": 4.612, "hole_barrier_ev": 4.442, "r2scan_gap_at_one_k_point_ev": 1.766}, "mean_of_all_stacks": {"electron_barrier_ev": 5.051, "hole_barrier_ev": 4.004, "percent_with_a_gap": 100.0}, "partly_crystallised": false, "strongest_bragg_peak_of_the_cations": 0.118, "mean_atom_of_the_channel_faces": {"bonds_to_insulator_anions": 2.625, "bonds_to_insulator_cations": 0.25, "bonds_along_the_face": 0.0, "share_with_under_four_bonds": 0.0}, "largest_force_left_ev_angstrom": 0.309, "quench_ps": 14.1, "structure_from_learned_potential": {"lattice_angstrom": [[11.81, 0.0, 0.0], [0.0, 11.81, 0.0], [0.0, 0.0, 34.395]], "sites_fractional": [["In", 0.9993, 0.0303, 0.4297], ["In", 0.2375, 0.255, 0.4319], ["In", 0.0302, 0.5009, 0.4292], ["In", 0.245, 0.7539, 0.4227], ["In", 0.4963, 0.9793, 0.4269], ["In", 0.7469, 0.2336, 0.4266], ["In", 0.5456, 0.529, 0.4259], ["In", 0.7978, 0.7171, 0.4339], ["P", 0.1387, 0.3769, 0.3812], ["P", 0.3699, 0.1201, 0.3898], ["P", 0.1164, 0.8863, 0.3864], ["P", 0.3846, 0.6258, 0.388], ["P", 0.6294, 0.3725, 0.3845], ["P", 0.8717, 0.1236, 0.3816], ["P", 0.6382, 0.8556, 0.3902], ["P", 0.8894, 0.6068, 0.3814], ["In", 0.003, 0.2535, 0.3423], ["In", 0.2501, 0.0017, 0.3437], ["In", 0.0005, 0.7529, 0.3429], ["In", 0.2593, 0.5059, 0.3416], ["In", 0.493, 0.245, 0.3448], ["In", 0.7416, 0.9896, 0.344], ["In", 0.5064, 0.7555, 0.3437], ["In", 0.75, 0.4981, 0.341], ["P", 0.125, 0.125, 0.3004], ["P", 0.375, 0.375, 0.3004], ["P", 0.125, 0.625, 0.3004], ["P", 0.375, 0.875, 0.3004], ["P", 0.625, 0.125, 0.3004], ["P", 0.875, 0.375, 0.3004], ["P", 0.625, 0.625, 0.3004], ["P", 0.875, 0.875, 0.3004], ["In", 0.0, 0.0, 0.2575], ["In", 0.25, 0.25, 0.2575], ["In", 0.0, 0.5, 0.2575], ["In", 0.25, 0.75, 0.2575], ["In", 0.5, 0.0, 0.2575], ["In", 0.75, 0.25, 0.2575], ["In", 0.5, 0.5, 0.2575], ["In", 0.75, 0.75, 0.2575], ["P", 0.125, 0.375, 0.2146], ["P", 0.375, 0.125, 0.2146], ["P", 0.125, 0.875, 0.2146], ["P", 0.375, 0.625, 0.2146], ["P", 0.625, 0.375, 0.2146], ["P", 0.875, 0.125, 0.2146], ["P", 0.625, 0.875, 0.2146], ["P", 0.875, 0.625, 0.2146], ["In", 0.0, 0.25, 0.1717], ["In", 0.25, 0.0, 0.1717], ["In", 0.0, 0.75, 0.1717], ["In", 0.25, 0.5, 0.1717], ["In", 0.5, 0.25, 0.1717], ["In", 0.75, 0.0, 0.1717], ["In", 0.5, 0.75, 0.1717], ["In", 0.75, 0.5, 0.1717], ["P", 0.125, 0.125, 0.1288], ["P", 0.375, 0.375, 0.1288], ["P", 0.125, 0.625, 0.1288], ["P", 0.375, 0.875, 0.1288], ["P", 0.625, 0.125, 0.1288], ["P", 0.875, 0.375, 0.1288], ["P", 0.625, 0.625, 0.1288], ["P", 0.875, 0.875, 0.1288], ["In", 0.9987, 0.0035, 0.0872], ["In", 0.2513, 0.2481, 0.0839], ["In", 0.9995, 0.5013, 0.085], ["In", 0.2495, 0.749, 0.0872], ["In", 0.4985, 0.0021, 0.0856], ["In", 0.7476, 0.2516, 0.0856], ["In", 0.5004, 0.4992, 0.0856], ["In", 0.7559, 0.7435, 0.0844], ["P", 0.1273, 0.3792, 0.0405], ["P", 0.3749, 0.1219, 0.0393], ["P", 0.128, 0.881, 0.0487], ["P", 0.3646, 0.616, 0.0448], ["P", 0.6305, 0.3815, 0.0421], ["P", 0.8766, 0.1289, 0.0447], ["P", 0.6287, 0.877, 0.0452], ["P", 0.8832, 0.6222, 0.0379], ["In", 0.9982, 0.256, 0.0004], ["In", 0.2522, 0.9878, 0.9981], ["In", 0.0135, 0.7643, 0.0005], ["In", 0.2101, 0.5329, 0.9951], ["In", 0.5136, 0.2467, 0.0018], ["In", 0.7679, 0.9929, 0.003], ["In", 0.4971, 0.7489, 0.0091], ["In", 0.7585, 0.4902, 0.9944], ["O", 0.4342, 0.6691, 0.8924], ["B", 0.5383, 0.7211, 0.8911], ["O", 0.1974, 0.6324, 0.6613], ["O", 0.3393, 0.8363, 0.5213], ["O", 0.7406, 0.5656, 0.9408], ["O", 0.6647, 0.6209, 0.4605], ["B", 0.0211, 0.2775, 0.4625], ["B", 0.7046, 0.2921, 0.8918], ["O", 0.1234, 0.707, 0.5662], ["O", 0.5593, 0.2578, 0.6619], ["B", 0.8316, 0.3259, 0.4983], ["O", 0.1267, 0.6467, 0.4501], ["O", 0.6668, 0.0846, 0.5219], ["B", 0.6553, 0.7513, 0.8375], ["O", 0.2085, 0.35, 0.5513], ["O", 0.0379, 0.2669, 0.8625], ["O", 0.9993, 0.9779, 0.4853], ["O", 0.8523, 0.5211, 0.849], ["B", 0.2488, 0.8886, 0.7202], ["B", 0.2405, 0.1169, 0.8976], ["O", 0.7505, 0.9652, 0.7], ["B", 0.3696, 0.6044, 0.9159], ["O", 0.2136, 0.5824, 0.5243], ["B", 0.8154, 0.3499, 0.6977], ["O", 0.9485, 0.6931, 0.7713], ["O", 0.181, 0.7136, 0.9832], ["O", 0.5099, 0.07, 0.6773], ["O", 0.9834, 0.6808, 0.9321], ["O", 0.0744, 0.5157, 0.9574], ["B", 0.1605, 0.9901, 0.6952], ["O", 0.7046, 0.8156, 0.8097], ["O", 0.7356, 0.5604, 0.5232], ["O", 0.6724, 0.2445, 0.8578], ["B", 0.9923, 0.1335, 0.6057], ["B", 0.6153, 0.538, 0.6602], ["B", 0.9164, 0.593, 0.5963], ["O", 0.1003, 0.1168, 0.9863], ["B", 0.8309, 0.1867, 0.6475], ["O", 0.2763, 0.9953, 0.7046], ["O", 0.6522, 0.6372, 0.6431], ["B", 0.5605, 0.3451, 0.636], ["B", 0.8418, 0.5164, 0.5313], ["O", 0.2762, 0.9927, 0.5592], ["B", 0.652, 0.6357, 0.9474], ["O", 0.3122, 0.0772, 0.9264], ["B", 0.6533, 0.6044, 0.5009], ["B", 0.75, 0.9849, 0.6611], ["O", 0.3889, 0.2616, 0.7272], ["B", 0.039, 0.7559, 0.5874], ["O", 0.8855, 0.8688, 0.9771], ["O", 0.1833, 0.2381, 0.6695], ["B", 0.4251, 0.0586, 0.917], ["B", 0.2016, 0.4091, 0.5852], ["O", 0.2772, 0.3786, 0.856], ["O", 0.7503, 0.9624, 0.7678], ["O", 0.6052, 0.2741, 0.5215], ["O", 0.9624, 0.6938, 0.6079], ["B", 0.1967, 0.3457, 0.6552], ["O", 0.7943, 0.3332, 0.7364], ["B", 0.7711, 0.2347, 0.7554], ["B", 0.2652, 0.2477, 0.5481], ["O", 0.7184, 0.894, 0.6384], ["O", 0.4092, 0.0585, 0.8125], ["O", 0.4156, 0.9321, 0.639], ["B", 0.4631, 0.9647, 0.674], ["B", 0.3188, 0.5395, 0.5197], ["O", 0.374, 0.5801, 0.6894], ["O", 0.0781, 0.1834, 0.4482], ["O", 0.9258, 0.2093, 0.6258], ["O", 0.5284, 0.4121, 0.4783], ["B", 0.0579, 0.2355, 0.8993], ["B", 0.0324, 0.6825, 0.4716], ["O", 0.158, 0.308, 0.8081], ["O", 0.8697, 0.7078, 0.8738], ["O", 0.626, 0.4387, 0.6409], ["B", 0.6151, 0.0571, 0.487], ["O", 0.3579, 0.2957, 0.7991], ["O", 0.3946, 0.5505, 0.5496], ["O", 0.9055, 0.5754, 0.5575], ["O", 0.1071, 0.1491, 0.6118], ["B", 0.4314, 0.8023, 0.7208], ["O", 0.5901, 0.1418, 0.8067], ["O", 0.6008, 0.6304, 0.9832], ["O", 0.8615, 0.856, 0.4599], ["O", 0.8357, 0.8853, 0.5812], ["O", 0.9472, 0.0512, 0.5835], ["B", 0.3713, 0.2789, 0.7616], ["B", 0.4292, 0.2466, 0.5962], ["O", 0.8174, 0.3063, 0.9006], ["O", 0.1304, 0.5995, 0.7486], ["O", 0.3367, 0.8184, 0.5891], ["B", 0.9242, 0.7471, 0.905], ["O", 0.4993, 0.3377, 0.6019], ["O", 0.4233, 0.1619, 0.6232], ["O", 0.4594, 0.3603, 0.885], ["O", 0.3341, 0.6404, 0.9523], ["B", 0.4084, 0.3897, 0.4795], ["O", 0.1003, 0.0559, 0.6717], ["O", 0.9389, 0.615, 0.4684], ["B", 0.6192, 0.3481, 0.4926], ["B", 0.7484, 0.8482, 0.6036], ["O", 0.9265, 0.8623, 0.9094], ["O", 0.7718, 0.1369, 0.7344], ["O", 0.3612, 0.7447, 0.6523], ["O", 0.6156, 0.7126, 0.9199], ["O", 0.012, 0.5138, 0.8926], ["B", 0.9389, 0.9364, 0.5848], ["O", 0.7232, 0.3616, 0.4747], ["B", 0.4785, 0.6094, 0.7051], ["O", 0.6388, 0.1173, 0.4526], ["O", 0.1281, 0.9396, 0.9576], ["O", 0.4958, 0.0502, 0.9471], ["O", 0.3517, 0.8311, 0.977], ["B", 0.9602, 0.4932, 0.8579], ["O", 0.8028, 0.2337, 0.5235], ["B", 0.3169, 0.8839, 0.5572], ["B", 0.2586, 0.0547, 0.5261], ["O", 0.2391, 0.3579, 0.6184], ["O", 0.0335, 0.7835, 0.4904], ["O", 0.1443, 0.1662, 0.9099], ["O", 0.6852, 0.9711, 0.9497], ["O", 0.8812, 0.419, 0.5167], ["B", 0.918, 0.509, 0.6608], ["O", 0.7789, 0.0839, 0.6433], ["B", 0.8068, 0.6241, 0.8564], ["O", 0.035, 0.8717, 0.5872], ["O", 0.4502, 0.3216, 0.9527], ["O", 0.1639, 0.4348, 0.6771], ["B", 0.2232, 0.5614, 0.7652], ["B", 0.379, 0.0733, 0.8497], ["O", 0.7001, 0.6455, 0.8443], ["O", 0.0838, 0.3716, 0.4677], ["B", 0.3094, 0.6504, 0.6671], ["B", 0.6302, 0.671, 0.6059], ["B", 0.609, 0.0506, 0.9581], ["B", 0.3585, 0.414, 0.8812], ["B", 0.3683, 0.8334, 0.6268], ["O", 0.8576, 0.3471, 0.9702], ["O", 0.7921, 0.269, 0.6709], ["O", 0.9929, 0.2723, 0.9304], ["O", 0.9025, 0.2777, 0.4656], ["O", 0.1317, 0.8876, 0.7136], ["B", 0.1355, 0.1503, 0.6505], ["O", 0.5617, 0.9463, 0.7923], ["O", 0.2176, 0.163, 0.5268], ["B", 0.5239, 0.0486, 0.8039], ["B", 0.8819, 0.3137, 0.933], ["O", 0.7571, 0.2439, 0.795], ["B", 0.6723, 0.9089, 0.7897], ["O", 0.3702, 0.2905, 0.4683], ["O", 0.3576, 0.8586, 0.4525], ["B", 0.2653, 0.3278, 0.8206], ["O", 0.491, 0.7047, 0.7269], ["O", 0.4833, 0.8917, 0.7041], ["O", 0.0149, 0.5652, 0.6712], ["B", 0.9198, 0.9206, 0.9429], ["B", 0.0621, 0.033, 0.9622], ["O", 0.4573, 0.0544, 0.879], ["O", 0.3441, 0.485, 0.4853], ["B", 0.0728, 0.3387, 0.8336], ["O", 0.1561, 0.5163, 0.5868], ["B", 0.6758, 0.2088, 0.8201], ["B", 0.9603, 0.8714, 0.4805], ["B", 0.127, 0.5432, 0.6692], ["O", 0.8802, 0.5154, 0.6231], ["B", 0.4999, 0.5989, 0.5509], ["B", 0.0235, 0.5681, 0.9277], ["O", 0.2835, 0.0087, 0.4903], ["B", 0.7547, 0.0232, 0.7342], ["O", 0.5462, 0.6144, 0.5863], ["O", 0.8601, 0.4528, 0.6886], ["O", 0.5621, 0.783, 0.8583], ["O", 0.3284, 0.5024, 0.9051], ["B", 0.0343, 0.6478, 0.7601], ["B", 0.5114, 0.3336, 0.92], ["B", 0.1634, 0.6017, 0.5597], ["O", 0.3085, 0.5244, 0.7802], ["O", 0.0223, 0.4403, 0.8291], ["O", 0.6273, 0.3185, 0.9201], ["O", 0.9534, 0.0334, 0.9456], ["O", 0.3182, 0.8061, 0.7326], ["O", 0.5381, 0.974, 0.4844], ["B", 0.4949, 0.1633, 0.6548], ["O", 0.6859, 0.759, 0.589], ["O", 0.2708, 0.1084, 0.8594], ["B", 0.2857, 0.7392, 0.9697], ["O", 0.549, 0.6269, 0.5157], ["B", 0.3298, 0.9011, 0.4885], ["B", 0.6961, 0.1953, 0.5243], ["O", 0.6377, 0.1322, 0.9851], ["O", 0.3716, 0.2354, 0.5622], ["O", 0.5685, 0.5421, 0.6966]]}, "structure_after_r2scan": {"lattice_angstrom": [[11.81, 0.0, 0.0], [0.0, 11.81, 0.0], [0.0, 0.0, 34.395]], "sites_fractional": [["In", 0.9867, 0.0294, 0.4317], ["In", 0.2218, 0.2534, 0.435], ["In", 0.019, 0.5062, 0.4295], ["In", 0.2389, 0.7575, 0.4249], ["In", 0.4907, 0.9837, 0.4279], ["In", 0.7367, 0.2369, 0.4289], ["In", 0.5424, 0.5336, 0.4262], ["In", 0.7959, 0.7267, 0.4344], ["P", 0.1331, 0.3793, 0.3829], ["P", 0.3635, 0.1244, 0.3915], ["P", 0.1121, 0.8895, 0.3872], ["P", 0.3797, 0.6295, 0.3894], ["P", 0.6245, 0.3751, 0.3855], ["P", 0.8644, 0.1275, 0.3831], ["P", 0.6351, 0.86, 0.3917], ["P", 0.8834, 0.611, 0.3817], ["In", 0.0013, 0.2525, 0.3432], ["In", 0.2496, 0.0014, 0.3443], ["In", 0.001, 0.7533, 0.3432], ["In", 0.2574, 0.5043, 0.3426], ["In", 0.4902, 0.2443, 0.3453], ["In", 0.7413, 0.9903, 0.3442], ["In", 0.5058, 0.7553, 0.3443], ["In", 0.7482, 0.4965, 0.3412], ["P", 0.125, 0.125, 0.3004], ["P", 0.375, 0.375, 0.3004], ["P", 0.125, 0.625, 0.3004], ["P", 0.375, 0.875, 0.3004], ["P", 0.625, 0.125, 0.3004], ["P", 0.875, 0.375, 0.3004], ["P", 0.625, 0.625, 0.3004], ["P", 0.875, 0.875, 0.3004], ["In", 0.0, 0.0, 0.2575], ["In", 0.25, 0.25, 0.2575], ["In", 0.0, 0.5, 0.2575], ["In", 0.25, 0.75, 0.2575], ["In", 0.5, 0.0, 0.2575], ["In", 0.75, 0.25, 0.2575], ["In", 0.5, 0.5, 0.2575], ["In", 0.75, 0.75, 0.2575], ["P", 0.125, 0.375, 0.2146], ["P", 0.375, 0.125, 0.2146], ["P", 0.125, 0.875, 0.2146], ["P", 0.375, 0.625, 0.2146], ["P", 0.625, 0.375, 0.2146], ["P", 0.875, 0.125, 0.2146], ["P", 0.625, 0.875, 0.2146], ["P", 0.875, 0.625, 0.2146], ["In", 0.0, 0.25, 0.1717], ["In", 0.25, 0.0, 0.1717], ["In", 0.0, 0.75, 0.1717], ["In", 0.25, 0.5, 0.1717], ["In", 0.5, 0.25, 0.1717], ["In", 0.75, 0.0, 0.1717], ["In", 0.5, 0.75, 0.1717], ["In", 0.75, 0.5, 0.1717], ["P", 0.125, 0.125, 0.1288], ["P", 0.375, 0.375, 0.1288], ["P", 0.125, 0.625, 0.1288], ["P", 0.375, 0.875, 0.1288], ["P", 0.625, 0.125, 0.1288], ["P", 0.875, 0.375, 0.1288], ["P", 0.625, 0.625, 0.1288], ["P", 0.875, 0.875, 0.1288], ["In", 0.9978, 0.0043, 0.0871], ["In", 0.2512, 0.2479, 0.0841], ["In", 0.9996, 0.5012, 0.0852], ["In", 0.2509, 0.7477, 0.0863], ["In", 0.498, 0.0013, 0.0858], ["In", 0.7484, 0.2509, 0.0857], ["In", 0.5003, 0.4992, 0.0849], ["In", 0.7561, 0.7416, 0.0849], ["P", 0.1266, 0.3784, 0.0406], ["P", 0.3721, 0.1187, 0.0394], ["P", 0.1245, 0.8793, 0.0484], ["P", 0.3677, 0.6157, 0.0421], ["P", 0.6295, 0.3779, 0.041], ["P", 0.8733, 0.1263, 0.0438], ["P", 0.6249, 0.8709, 0.0455], ["P", 0.881, 0.6207, 0.0379], ["In", 0.998, 0.2524, 0.0009], ["In", 0.2488, 0.9839, 0.9979], ["In", 0.0091, 0.7626, 0.9999], ["In", 0.2058, 0.5341, 0.996], ["In", 0.5135, 0.2387, 0.0018], ["In", 0.7587, 0.9882, 0.0036], ["In", 0.4967, 0.7507, 0.0042], ["In", 0.7635, 0.4812, 0.9947], ["O", 0.4436, 0.7176, 0.8968], ["B", 0.5551, 0.7253, 0.8848], ["O", 0.207, 0.6761, 0.6627], ["O", 0.3223, 0.8631, 0.523], ["O", 0.7467, 0.5558, 0.9423], ["O", 0.6609, 0.6287, 0.4604], ["B", 0.9995, 0.2848, 0.4646], ["B", 0.7075, 0.2877, 0.8922], ["O", 0.1107, 0.7282, 0.5721], ["O", 0.568, 0.2935, 0.6533], ["B", 0.8078, 0.3367, 0.5011], ["O", 0.1188, 0.6487, 0.4512], ["O", 0.64, 0.0975, 0.5256], ["B", 0.6735, 0.7548, 0.8286], ["O", 0.173, 0.3682, 0.555], ["O", 0.0577, 0.2961, 0.8603], ["O", 0.0127, 0.9795, 0.4879], ["O", 0.8795, 0.5326, 0.8462], ["B", 0.2913, 0.9174, 0.7315], ["B", 0.2387, 0.1154, 0.8924], ["O", 0.7599, 0.0019, 0.7035], ["B", 0.3873, 0.6306, 0.9135], ["O", 0.1919, 0.5975, 0.5292], ["B", 0.8352, 0.3939, 0.7042], ["O", 0.9674, 0.7152, 0.7942], ["O", 0.1797, 0.7144, 0.9857], ["O", 0.5226, 0.1091, 0.6759], ["O", 0.9802, 0.6907, 0.9329], ["O", 0.0648, 0.5253, 0.9597], ["B", 0.1886, 0.0239, 0.7183], ["O", 0.717, 0.8296, 0.8025], ["O", 0.7178, 0.5784, 0.5259], ["O", 0.6726, 0.241, 0.8582], ["B", 0.0026, 0.1452, 0.6275], ["B", 0.6241, 0.5641, 0.6455], ["B", 0.8983, 0.6153, 0.5984], ["O", 0.106, 0.1225, 0.984], ["B", 0.8312, 0.2286, 0.6591], ["O", 0.3056, 0.0185, 0.7106], ["O", 0.6641, 0.6654, 0.6306], ["B", 0.5519, 0.3776, 0.6268], ["B", 0.8216, 0.5283, 0.534], ["O", 0.2552, 0.0228, 0.5581], ["B", 0.656, 0.6264, 0.941], ["O", 0.3062, 0.071, 0.9213], ["B", 0.6414, 0.6197, 0.5004], ["B", 0.7469, 0.0315, 0.6652], ["O", 0.4059, 0.2953, 0.7202], ["B", 0.0224, 0.7814, 0.59], ["O", 0.8848, 0.8749, 0.978], ["O", 0.1644, 0.2824, 0.6852], ["B", 0.4201, 0.0546, 0.9137], ["B", 0.1591, 0.4235, 0.5894], ["O", 0.3191, 0.4318, 0.8478], ["O", 0.7618, 0.0002, 0.7715], ["O", 0.5787, 0.2871, 0.523], ["O", 0.9341, 0.7236, 0.6058], ["B", 0.1694, 0.3765, 0.6619], ["O", 0.8265, 0.3673, 0.7428], ["B", 0.7975, 0.2667, 0.7596], ["B", 0.2331, 0.2688, 0.5507], ["O", 0.7141, 0.9459, 0.6407], ["O", 0.4213, 0.0833, 0.8093], ["O", 0.4287, 0.9723, 0.637], ["B", 0.4814, 0.0014, 0.6714], ["B", 0.2996, 0.5619, 0.523], ["O", 0.3909, 0.6141, 0.6822], ["O", 0.0566, 0.1909, 0.45], ["O", 0.9432, 0.2264, 0.6481], ["O", 0.5093, 0.4301, 0.4802], ["B", 0.0652, 0.2448, 0.8952], ["B", 0.0268, 0.6841, 0.474], ["O", 0.1918, 0.3313, 0.8089], ["O", 0.8728, 0.7184, 0.8729], ["O", 0.6223, 0.4693, 0.6234], ["B", 0.5978, 0.0651, 0.4898], ["O", 0.3874, 0.3316, 0.7923], ["O", 0.3787, 0.5923, 0.55], ["O", 0.8859, 0.5832, 0.561], ["O", 0.1137, 0.1361, 0.6379], ["B", 0.4669, 0.8302, 0.7158], ["O", 0.6041, 0.1615, 0.8004], ["O", 0.5847, 0.6357, 0.9721], ["O", 0.8811, 0.8647, 0.4562], ["O", 0.831, 0.9294, 0.5837], ["O", 0.9502, 0.0817, 0.6003], ["B", 0.3936, 0.3138, 0.7548], ["B", 0.396, 0.2763, 0.601], ["O", 0.8205, 0.304, 0.8995], ["O", 0.1299, 0.6422, 0.7531], ["O", 0.3273, 0.8597, 0.5912], ["B", 0.9237, 0.757, 0.9048], ["O", 0.4658, 0.3693, 0.5998], ["O", 0.3988, 0.204, 0.632], ["O", 0.4623, 0.3415, 0.8842], ["O", 0.3121, 0.6491, 0.9437], ["B", 0.3885, 0.4069, 0.4815], ["O", 0.1145, 0.0973, 0.7043], ["O", 0.9302, 0.6224, 0.4702], ["B", 0.5971, 0.3616, 0.4942], ["B", 0.7376, 0.9023, 0.6049], ["O", 0.9234, 0.8716, 0.91], ["O", 0.8045, 0.1706, 0.7375], ["O", 0.3676, 0.7911, 0.6539], ["O", 0.6411, 0.6851, 0.9065], ["O", 0.0341, 0.534, 0.892], ["B", 0.9367, 0.9694, 0.5922], ["O", 0.7017, 0.372, 0.4771], ["B", 0.5007, 0.6367, 0.6942], ["O", 0.6276, 0.1219, 0.4552], ["O", 0.1236, 0.942, 0.9569], ["O", 0.4863, 0.039, 0.9447], ["O", 0.3469, 0.8307, 0.9752], ["B", 0.9885, 0.5144, 0.8564], ["O", 0.776, 0.2467, 0.5269], ["B", 0.3013, 0.9161, 0.558], ["B", 0.2415, 0.0812, 0.5241], ["O", 0.171, 0.3608, 0.6225], ["O", 0.0336, 0.7822, 0.4948], ["O", 0.1383, 0.1594, 0.9037], ["O", 0.6705, 0.9506, 0.951], ["O", 0.8582, 0.4299, 0.5192], ["B", 0.9275, 0.5483, 0.6643], ["O", 0.7638, 0.1378, 0.6514], ["B", 0.8265, 0.6343, 0.8505], ["O", 0.0271, 0.8972, 0.592], ["O", 0.4501, 0.3064, 0.9516], ["O", 0.1725, 0.4804, 0.6785], ["B", 0.2245, 0.5885, 0.7617], ["B", 0.3854, 0.0864, 0.8463], ["O", 0.7274, 0.6524, 0.8321], ["O", 0.0601, 0.3797, 0.4697], ["B", 0.3205, 0.691, 0.6655], ["B", 0.6209, 0.7242, 0.5998], ["B", 0.5982, 0.0353, 0.957], ["B", 0.3946, 0.4319, 0.8776], ["B", 0.3721, 0.8765, 0.627], ["O", 0.8626, 0.3403, 0.9689], ["O", 0.7934, 0.325, 0.6759], ["O", 0.0005, 0.2789, 0.9266], ["O", 0.8803, 0.2835, 0.469], ["O", 0.1765, 0.926, 0.7414], ["B", 0.1348, 0.1756, 0.6749], ["O", 0.5722, 0.9642, 0.792], ["O", 0.1991, 0.1896, 0.524], ["B", 0.5351, 0.0699, 0.8008], ["B", 0.8883, 0.3129, 0.9311], ["O", 0.769, 0.2716, 0.7982], ["B", 0.6837, 0.931, 0.7881], ["O", 0.3547, 0.3082, 0.4683], ["O", 0.3417, 0.8744, 0.4538], ["B", 0.2992, 0.3668, 0.8157], ["O", 0.5268, 0.731, 0.7149], ["O", 0.5101, 0.9249, 0.6996], ["O", 0.0238, 0.612, 0.6683], ["B", 0.9188, 0.9278, 0.9441], ["B", 0.0622, 0.0385, 0.9611], ["O", 0.459, 0.0596, 0.8762], ["O", 0.3213, 0.4969, 0.4908], ["B", 0.1045, 0.3654, 0.8327], ["O", 0.1326, 0.5365, 0.592], ["B", 0.6843, 0.2239, 0.8193], ["B", 0.9722, 0.8744, 0.4821], ["B", 0.1352, 0.5871, 0.6689], ["O", 0.876, 0.5427, 0.6288], ["B", 0.4832, 0.6416, 0.5483], ["B", 0.0258, 0.5803, 0.9285], ["O", 0.2736, 0.0339, 0.4891], ["B", 0.7735, 0.0589, 0.7377], ["O", 0.5272, 0.6797, 0.5818], ["O", 0.8873, 0.4944, 0.6963], ["O", 0.578, 0.777, 0.8501], ["O", 0.3978, 0.5214, 0.9025], ["B", 0.0441, 0.6799, 0.7743], ["B", 0.5138, 0.3196, 0.9199], ["B", 0.1443, 0.6213, 0.5645], ["O", 0.3123, 0.5404, 0.7694], ["O", 0.0606, 0.4705, 0.8282], ["O", 0.6308, 0.3106, 0.921], ["O", 0.9508, 0.041, 0.9469], ["O", 0.3644, 0.8316, 0.7362], ["O", 0.5237, 0.9796, 0.4862], ["B", 0.4941, 0.2033, 0.6552], ["O", 0.6636, 0.8253, 0.5888], ["O", 0.2754, 0.1169, 0.8547], ["B", 0.2778, 0.7411, 0.967], ["O", 0.5357, 0.65, 0.5125], ["B", 0.3156, 0.9233, 0.4889], ["B", 0.6691, 0.2087, 0.5271], ["O", 0.6304, 0.1184, 0.9834], ["O", 0.3306, 0.2511, 0.5699], ["O", 0.5827, 0.5623, 0.6827]]}, "definitions": "The barrier for holes is the channel's valence edge less the insulator's, and that for electrons is the insulator's conduction edge less the channel's. By our own rule, the glass's valence edge passes over one filled level for every 20 anions, which in oxides usually puts it 0.2 to 0.7 eV under the highest, and with nitrogen can put it further. Its conduction edge passes over up to as many empty levels that are spread over fewer than ten atoms.", "run_times": ["r²SCAN and HSE06 on the channel's crystal in our DFT code (8 atoms): 28 s on 16 vCPUs (AMD EPYC).", "melt, quench and vibrations of the glass with PET-MAD, 6 runs (130 atoms): 1,594 to 1,760 s each on 4 vCPUs (Intel Xeon).", "r²SCAN relaxation of the glass in our DFT code, 6 runs (130 atoms): 505 to 1,236 s each on 16 vCPUs (AMD EPYC, Intel Xeon).", "levels of the glass in our DFT code, once with HSE06 and twice with dielectric-dependent PBE0, 6 runs (130 atoms): 222 to 370 s each on 16 vCPUs (AMD EPYC, Intel Xeon).", "melt and quench of the insulator on the channel with PET-MAD, 10 runs (280 atoms): 940 to 2,915 s each on 16 vCPUs (AMD EPYC, Intel Xeon).", "r²SCAN relaxation of the stack in our DFT code, 10 runs (280 atoms): 222 to 887 s each on 16 vCPUs (AMD EPYC, Intel Xeon)."]}